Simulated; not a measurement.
{"film": "amorphous Ga–Zn oxide (Ga:Zn = 1:1)", "defect": "none", "method": "Plane-wave PAW DFT in VASP 6.6.1, with the potentials In_d, Ga_d_GW, Zn, O and H, at 450 eV, in a periodic amorphous cell of about 72 metal atoms, made self-consistent at the one k-point (¼, ¼, ¼). Each run begins with a rough one in PBEsol, which in a charged cell gives a BRMIX warning, as it starts from neutral atoms. Every run is a single point at a structure that r²SCAN relaxed in our DFT code, in a cell that a learned potential had quenched. The O K edge is the absorption of X-rays by one O's 1s electron, in the dipole approximation, as the mean of three polarisations. The cell is made self-consistent, without spin, with a whole 1s electron or half of one taken from that O and from the cell, in the meta-GGA r²SCAN or LAK. With that density held, the empty levels are found at four special k-points. A line's energy is its level, plus the cost in total energy of the whole hole in the same functional, plus one constant for each method, which puts crystalline ZnO's highest peak at 537.6 eV, the median of seven published spectra, which span 1.1 eV. Lines are Gaussians, 1 eV wide at half height, and there are no vibrations or excitations of a second electron. Everything is for 528 to 548 eV. The edge is where the cross-section first reaches 0.25 Mb, the mean energy is weighted by it, and a peak is a maximum that stands out by 3% of the highest. An initial-state shift is the depth of r²SCAN's 1s level with no hole, less the mean in the perfect cell. The O were drawn at random. In, Ga and Zn count as bonded to O within 2.65, 2.35 and 2.5 Å, and to H within 2.45, 2.2 and 2.25, and H to O within 1.3.", "film's_making": "The film is modelled by 8 cubic, periodic and stoichiometric cells of 162 atoms, with no surface and no hydrogen of their own. A learned potential cooled each from a melt, at 10 K/ps from 1,900 to 700 K, at no pressure. r²SCAN relaxed the cells to zero pressure, though a cube keeps a shear stress of about 1 GPa, and aged them: it put a vacancy (neutral, and +2) or a proton at each O, or a hydride beside each metal atom, relaxed, undid that and relaxed again, and kept any form that was over 0.04 eV lower with no O–O or metal–metal bond. A wider search can still find lower ones. A sputtered or ALD film isn't made so, and its structure may differ.", "known_errors": "At three sites in r²SCAN with a whole hole, a 3×3×3 mesh in place of the four k-points changed the cross-section by 1% on average, and moved the edge and peaks by at most 0.1 eV, though a faint peak can come or go. No larger cell was tried, and no second code has repeated a spectrum.", "lab_check": "Six measured peaks of crystalline β-Ga₂O₃, In₂O₃ and Mg(OH)₂ were compared with our nearest ones. On the scale that we had fixed beforehand, from the highest peaks of ZnO and MgO, r²SCAN's with a whole hole were 1.0 eV off on average, or 30% of the peaks' spacing, which misses our bar of 15%. That matched different peaks of MgO, so after seeing the spectra we set the scale here on ZnO alone. On it the miss is 0.5 eV (15%) with a whole hole in either functional, which is no fresh test. Half a hole does as well on the oxides, but gives no separate first peak in the hydroxide. The heights weren't checked, and we found no measured spectrum of a film like these or of a defect.", "summary_of": "O K edges", "density_g/cm³": 5.17, "cells": 8, "the edge of an O drawn at random, in eV": {"values": 64, "mean": {"r²SCAN, whole hole": 532.47, "r²SCAN, half a hole": 532.49, "LAK, whole hole": 532.39}, "standard_deviation": {"r²SCAN, whole hole": 0.34, "r²SCAN, half a hole": 0.38, "LAK, whole hole": 0.35}, "least": {"r²SCAN, whole hole": 531.66, "r²SCAN, half a hole": 531.51, "LAK, whole hole": 531.54}, "most": {"r²SCAN, whole hole": 533.22, "r²SCAN, half a hole": 533.23, "LAK, whole hole": 533.16}, "mean_by_the_atom's_neighbours,_or_for_a_hydroxyl's_H_by_its_O's": {"Ga2Zn (27 values)": {"r²SCAN, whole hole": 532.55, "r²SCAN, half a hole": 532.62, "LAK, whole hole": 532.48}, "Ga2Zn2 (5 values)": {"r²SCAN, whole hole": 532.63, "r²SCAN, half a hole": 532.61, "LAK, whole hole": 532.56}, "Ga3 (5 values)": {"r²SCAN, whole hole": 532.77, "r²SCAN, half a hole": 532.89, "LAK, whole hole": 532.72}, "GaZn2 (12 values)": {"r²SCAN, whole hole": 532.21, "r²SCAN, half a hole": 532.18, "LAK, whole hole": 532.11}, "GaZn3 (12 values)": {"r²SCAN, whole hole": 532.45, "r²SCAN, half a hole": 532.42, "LAK, whole hole": 532.35}}}, "the mean energy of an O drawn at random, in eV": {"values": 64, "mean": {"r²SCAN, whole hole": 538.7, "r²SCAN, half a hole": 539.09, "LAK, whole hole": 538.66}, "standard_deviation": {"r²SCAN, whole hole": 0.21, "r²SCAN, half a hole": 0.24, "LAK, whole hole": 0.22}, "least": {"r²SCAN, whole hole": 538.2, "r²SCAN, half a hole": 538.48, "LAK, whole hole": 538.15}, "most": {"r²SCAN, whole hole": 539.29, "r²SCAN, half a hole": 539.66, "LAK, whole hole": 539.24}, "mean_by_the_atom's_neighbours,_or_for_a_hydroxyl's_H_by_its_O's": {"Ga2Zn (27 values)": {"r²SCAN, whole hole": 538.78, "r²SCAN, half a hole": 539.2, "LAK, whole hole": 538.74}, "Ga2Zn2 (5 values)": {"r²SCAN, whole hole": 538.76, "r²SCAN, half a hole": 539.16, "LAK, whole hole": 538.74}, "Ga3 (5 values)": {"r²SCAN, whole hole": 538.8, "r²SCAN, half a hole": 539.22, "LAK, whole hole": 538.78}, "GaZn2 (12 values)": {"r²SCAN, whole hole": 538.65, "r²SCAN, half a hole": 539.01, "LAK, whole hole": 538.58}, "GaZn3 (12 values)": {"r²SCAN, whole hole": 538.55, "r²SCAN, half a hole": 538.9, "LAK, whole hole": 538.51}}}, "film's_spectrum,_as_the_mean_of_64_O": {"cross-section_in_Mb_at_every_0.5_eV_from_528_eV": {"r²SCAN, whole hole": "0.00 0.00 0.00 0.00 0.00 0.00 0.01 0.05 0.13 0.28 0.50 0.74 0.94 1.04 1.05 1.00 0.93 0.90 0.88 0.85 0.80 0.73 0.65 0.59 0.55 0.52 0.49 0.47 0.44 0.41 0.39 0.38 0.37 0.36 0.35 0.35 0.35 0.36 0.36 0.37 0.37", "r²SCAN, half a hole": "0.00 0.00 0.00 0.00 0.00 0.01 0.03 0.07 0.15 0.27 0.42 0.58 0.75 0.90 1.00 1.03 1.03 1.04 1.07 1.08 1.04 0.95 0.86 0.78 0.73 0.68 0.65 0.61 0.58 0.54 0.50 0.47 0.45 0.44 0.42 0.42 0.42 0.42 0.42 0.42 0.42", "LAK, whole hole": "0.00 0.00 0.00 0.00 0.00 0.00 0.02 0.06 0.15 0.31 0.52 0.75 0.93 1.01 1.02 0.97 0.91 0.87 0.85 0.82 0.76 0.69 0.61 0.56 0.52 0.50 0.47 0.45 0.42 0.40 0.38 0.37 0.36 0.35 0.35 0.34 0.35 0.35 0.36 0.36 0.36"}, "peaks_in_eV_(and_Mb)": {"r²SCAN, whole hole": "534.8 (1.06)", "r²SCAN, half a hole": "537.3 (1.08)", "LAK, whole hole": "534.8 (1.03)"}, "edge_eV": {"r²SCAN, whole hole": 532.41, "r²SCAN, half a hole": 532.43, "LAK, whole hole": 532.33}, "mean_energy_eV": {"r²SCAN, whole hole": 538.7, "r²SCAN, half a hole": 539.09, "LAK, whole hole": 538.66}}}